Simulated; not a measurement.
{"formula": "RbLuSe2", "space_group": "R-3m", "property": "band gap under pressure", "method": {"name": "r²SCAN+rVV10, from cells of slightly less and more volume with the shape and atoms relaxed, at 0 K", "program": "dft", "known_error": "In our tests of r²SCAN on nine mostly stiff crystals without moments, the gap's dE/d ln V was on average 1.0 eV from the measured one and its dE/dP 7 meV per GPa, though a soft crystal's error per GPa can be many times that."}, "notes": ["The remaining notes are on the crystal's structure and ground state.", "The gap in r²SCAN+rVV10 is typically 20 to 30% too narrow, by our tests."], "caution": "Some of these results are doubtful; see the notes after them.", "values": {"gap_slope_with_pressure_meV_per_GPa": -63.9, "gap_slope_with_log_volume_eV": 2.78, "least_direct_gap_slope_with_log_volume_eV": null, "hydrostatic_bulk_modulus_GPa": 43.6}, "structure": {"cell": {"a": 4.113, "c": 23.645}, "sites": [["Rb", "3a", 0, 0, 0], ["Lu", "3b", 0, 0, 0.5], ["Se", "6c", 0, 0, 0.2314]], "relaxed_in": "r²SCAN+rVV10", "starting_structure": "a measured one from the Crystallography Open Database"}, "ground_state": {"method": "r²SCAN+rVV10", "program": "dft", "energy_above_hull_meV_per_atom": 0, "band_gap_eV": 2.26, "magnetic_order": "none"}, "notes_on_the_results": {"notes": ["With 2% less and more volume (steps of 0.02 in ln V), and the shape and atoms relaxed, the pressure changes by +0.91 and −0.83 GPa, which is a bulk modulus of 43.6 GPa. Each 1% of volume changes a by 0.33% and c by 0.34%.", "The r²SCAN+rVV10 gap changes by −57 meV when squeezed and by +54 meV when stretched, so dE/d ln V is 2.78 eV and dE/dP is −63.9 meV per GPa.", "The least direct gap changes by +34 meV when squeezed and by −46 meV when stretched. Those make no single slope. The squeezed side alone gives a dE/d ln V of −1.69 eV and the stretched side −2.31, and neither counts as a result."]}, "run_times": {"this_property": ["r²SCAN+rVV10 relaxation in a fixed cell, 5 runs (4 atoms, 392 k-points): from 10 s (1 step) to 21 s (3 steps) on 4 vCPUs (AMD EPYC), summing to 73 s.", "r²SCAN+rVV10 single point with band energies, 3 runs (4 atoms, 100 k-points, bands at 39 k-points): 7 to 9 s each on 4 vCPUs (AMD EPYC), summing to 24 s.", "Together these used 6.5 vCPU-minutes."]}}